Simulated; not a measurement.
{"formula": "SnGeP2", "space_group": "Ima2", "property": "relaxed structure and formation energy", "method": {"name": "r²SCAN", "program": "dft", "known_error": "On compounds other than oxides and halides in our tests, it missed measured formation enthalpies by 0.06 eV per atom and volumes by 1.6% on average. Its competing phases and elements may have used any of our builds. Put on one zero, their energies agreed within 0.13 meV per atom in nine of ten, but about one magnetic run in fifty ended in another state."}, "notes": ["A learned potential took the relaxation's first steps, and DFT finished it. No distortion of lower symmetry was looked for, except any that an order of spins or orbitals brings, so the crystal may be unstable against one.", "The values with spin–orbit coupling rest on a further run, with no atom moved. All the others leave it out.", "The hull is built from a list of measured and predicted phases of these elements, in the same method. Most of those were relaxed by a learned potential and then loosely by DFT, which in a few left the potential's cell as it was.", "The states at the Fermi level are averaged over about 0.1 eV.", "A label such as P1 counts that element's sites, in the structure's order.", "Our list of phases has no other structure of this formula, so none was compared.", "r²SCAN puts grey tin, the reference for Sn, about 0.1 eV per atom too far below white tin, the metal (against the real difference in Mehl et al., arXiv:2010.07168). So a metal's formation energy can be about 0.1 eV too high for each Sn atom, as our fit to measured intermetallics also finds, with a wide scatter. That changes its energy above the hull only where elemental Sn is a competing phase."], "values": {"formation_energy_eV_per_atom": 0.06, "energy_above_hull_meV_per_atom": 99, "cohesive_energy_eV_per_atom": 3.42, "band_gap_eV": 0.0, "states_at_fermi_level_per_eV_per_atom": 0.24, "unenhanced_sommerfeld_coefficient_mJ_per_K2_per_mol_of_atoms": 0.57, "density_g_per_cm3": 5.21, "volume_Å3_per_atom": 20.19, "magnetic_order": "none", "formation_energy_with_spin_orbit_eV_per_atom": 0.063, "band_gap_with_spin_orbit_eV": 0.0, "states_at_fermi_level_with_spin_orbit_per_eV_per_atom": 0.24, "dimensions_of_bonding": 3, "is_polar": true, "nearest_neighbours_Å": {"Ge–P": 2.4, "Sn–P": 2.58}, "neighbours": {"Sn": "6 P (5 at 2.58 to 2.73 and 1 at 3.34 Å) [SnP₅ square pyramid]", "Ge": "5 P at 2.40 to 2.65 Å [GeP₅ square pyramid]", "P1": "3 Ge (1 at 2.55 and 2 at 2.65 Å) and 3 Sn (1 at 2.58, 1 at 2.70 and 1 at 3.34 Å)", "P2": "2 Ge at 2.40 and 2.61 Å and 3 Sn (2 at 2.68 and 1 at 2.73 Å)"}, "shortest_distances_of_other_pairs_Å": {"Ge–Ge": 3.67, "Sn–Sn": 3.7, "Sn–Ge": 3.7}, "lowest_mixture_of_other_formulas": [{"formula": "GeP", "space_group": "C2/m", "share_of_atoms": 0.5, "formation_energy_eV_per_atom": -0.024, "structure_is_from": "the Materials Project"}, {"formula": "SnP", "space_group": "P-3", "share_of_atoms": 0.5, "formation_energy_eV_per_atom": -0.053, "structure_is_from": "our own calculations"}], "energy_above_that_mixture_meV_per_atom": 99}, "structure": {"cell": {"a": 5.239, "b": 10.41, "c": 5.922}, "sites": [["Sn", "4b", 0.25, 0.1254, 0], ["Ge", "4b", 0.25, 0.6237, 0.0002], ["P", "4b", 0.25, 0.1182, 0.4361], ["P", "4b", 0.25, 0.6314, 0.4061]], "relaxed_in": "r²SCAN", "before_relaxation": {"source": "a calculated one from the Alexandria database", "space_group": "Pna2_1", "cell": {"a": 5.324, "b": 10.367, "c": 5.984}, "sites": [["Sn", "4a", 0.0003, 0.1248, 0], ["Ge", "4a", 0.0113, 0.3746, 0.5001], ["P", "4a", 0.0042, 0.383, 0.0929], ["P", "4a", 0.0122, 0.8672, 0.0634]]}}, "notes_on_the_results": {"notes": ["The crystal's relaxation began in space group Pna2_1 with 16 atoms in the primitive cell, and ended within 0.03 Å of the higher symmetry of space group Ima2.", "Through its 6 P, Sn shares edges with 4 Sn and 5 Ge, and corners with 4 Sn (Sn–P–Sn 156 to 177°) and 5 Ge. Through its 5 P, Ge shares edges with 5 Sn and 2 Ge, and corners with 5 Sn and 4 Ge (Ge–P–Ge 104 to 163°).", "The formation energy is relative to grey Sn, diamond Ge and black P (measured enthalpies usually start from red P or else from white P, which lies higher).", "No moments survive from a start with parallel spins."]}, "run_times": {"relaxation_and_ground_state": ["The learned potential PET-MAD, first guess at the structure, which DFT may not use (16 atoms): 10 s on 4 vCPUs (AMD EPYC).", "r²SCAN single point, 6 runs: from 13 s (8 atoms, 240 k-points, light settings) to 31 s (16 atoms, 36 k-points, spin-polarised) on 4 vCPUs (Intel Xeon), summing to 2.0 min.", "r²SCAN single point (16 atoms, 108 k-points, spin-polarised, light settings): 15 s on 16 vCPUs (Intel Xeon).", "r²SCAN relaxation, 4 runs: from 8 s (8 atoms, 240 k-points, 6 steps) to 29 s (16 atoms, 120 k-points, 9 steps) on 16 vCPUs, summing to 70 s.", "r²SCAN single point with band energies (8 atoms, 300 k-points, bands at 258 k-points): 11 s on 16 vCPUs (Intel Xeon).", "r²SCAN single point with density of states (8 atoms, 135 k-points, 1,080-point k-mesh for the density of states): 12 s on 16 vCPUs (Intel Xeon).", "r²SCAN+SOC single point with density of states (8 atoms, 135 k-points, 1,080-point k-mesh for the density of states): 22 s on 16 vCPUs (Intel Xeon).", "Together these used 44 vCPU-minutes."]}}